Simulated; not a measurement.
{"material": "amorphous Al₀.₉Ti₀.₁O₁.₁₃N₀.₂₈ on GaN", "family": "amorphous insulators on GaN and silicon carbide", "design": {"channel": "GaN", "host": "Al", "guest": "Ti", "share": 0.1, "nitrogen": 0.2}, "what": "one periodic stack of amorphous Al₀.₉Ti₀.₁O₁.₁₃N₀.₂₈ and GaN(0001), with two interfaces", "formula": "Al49Ga120Ti5H18N137O67", "method": "Quenched from the melt with the learned potential PET-MAD, and partly relaxed in r²SCAN with the channel's inner planes held. The barriers use this stack's line-up, HSE06 edges for the channel, and dielectric-dependent PBE0 edges for the vibrating glass. The channel is two mirrored halves, whose backs are capped with hydrogen and face each other across a gap.", "check_against_measurements": {"summary": "Barriers for holes were compared with 18 photoemission values from three groups, mostly of simple oxides on GaN. A change of insulator within one group's values was 0.63 eV off, against 1.03 eV for predicting no change, but among the metal oxides alone it was hardly better than predicting no change. Barriers for electrons failed the same check (1.6 eV off, no better than no change), and oxynitrides, the interface's own dipole and the other properties are unchecked.", "properties": {"barrier for holes": {"bar": "missed, with an error in a change of 0.63 eV, where 0.5 was allowed and predicting no change gives 1.03", "least_change_taken_as_resolved": "0.65 eV"}}, "failed": {"barrier for electrons": "an error in a change of 1.63 eV, against a bar of 0.50 and 1.60 for predicting no change"}}, "known_limit": "Against 12 measured cases on GaN and SiC, ten of this method's conduction edges were within about 0.8 eV, as often high as low. MgO's was about 3 eV too low, and that of an oxide of Al and Ti 1.5 eV too high. So a change in the barrier for electrons between insulators was no better than predicting none.", "caveats": ["By our own rule, a cell is partly crystallised if its cations' strongest Bragg peak is over half a perfect crystal's. Glassy ones have 0.15 to 0.4 of it, and some lie between.", "The hybrid's gaps of these glasses can miss those of real films by about 2 eV either way. Silica's is 9.9 eV against a measured 8.9 (Afanas'ev and Stesmans, 2000), and MgO's barriers on GaN are 2.3 eV for holes and 0.1 for electrons, against a measured 1.2 and 2.8 (Supardan and colleagues, 2019)."], "why_null": "On GaN, this method put the conduction edge about 3 eV too low for MgO, and 1.5 eV too high for an oxide of Al and Ti, so it gives no barrier for electrons for insulators like those.", "against_photoemission": "This very pair wasn't compared. In the check's Al₂O₃ on GaN, the insulator's conduction edge over the channel's valence edge is 0.13 eV above the median of 3 series of measurements (whose values span 0.8 eV), and the barrier for holes is within 0.1 eV of the median of 2 series of measurements (whose values span 0.8 eV). Nitrogen moves the valence edge, and this design may miss by another amount.", "quench_ps": 13.8, "partly_crystallised": false, "strongest_bragg_peak_of_the_cations": 0.274, "barriers_ev": {"electrons": null, "holes": -0.088}, "r2scan_gap_at_one_k_point_ev": 0.692, "largest_force_left_ev_angstrom": 0.054, "structure_from_learned_potential": {"lattice_angstrom": [[9.567, 5.524, 0.0], [-9.567, 5.524, 0.0], [0.0, 0.0, 45.833]], "sites_fractional": [["Ga", 0.0028, 0.4991, 0.6146], ["Ga", 0.1702, 0.8297, 0.6101], ["Ga", 0.0044, 0.0005, 0.6139], ["Ga", 0.1693, 0.3424, 0.6128], ["Ga", 0.3338, 0.6631, 0.611], ["Ga", 0.3317, 0.1682, 0.6113], ["Ga", 0.5009, 0.5027, 0.6115], ["Ga", 0.668, 0.8321, 0.6101], ["Ga", 0.4994, 0.992, 0.6105], ["Ga", 0.6569, 0.3283, 0.6122], ["Ga", 0.8309, 0.6632, 0.6083], ["Ga", 0.8287, 0.173, 0.6183], ["N", 0.1657, 0.6616, 0.5977], ["N", 0.334, 0.9999, 0.5988], ["N", 0.1639, 0.1692, 0.599], ["N", 0.3378, 0.5023, 0.5963], ["N", 0.5004, 0.8295, 0.5966], ["N", 0.4968, 0.3339, 0.597], ["N", 0.668, 0.6668, 0.5961], ["N", 0.8371, 0.006, 0.6017], ["N", 0.6637, 0.1644, 0.5986], ["N", 0.8314, 0.4939, 0.5996], ["N", 0.0023, 0.8331, 0.5981], ["N", 0.9943, 0.3305, 0.5997], ["Ga", 0.1662, 0.6647, 0.5552], ["Ga", 0.334, 0.0006, 0.5553], ["Ga", 0.1661, 0.1677, 0.556], ["Ga", 0.3339, 0.5001, 0.5548], ["Ga", 0.4997, 0.8324, 0.5546], ["Ga", 0.4999, 0.3339, 0.5551], ["Ga", 0.6657, 0.6661, 0.5543], ["Ga", 0.8348, 0.0026, 0.557], ["Ga", 0.6675, 0.1667, 0.5561], ["Ga", 0.8334, 0.498, 0.5559], ["Ga", 0.0005, 0.8342, 0.5552], ["Ga", 0.9986, 0.3324, 0.5568], ["N", 0.0, 0.5, 0.5415], ["N", 0.1667, 0.8333, 0.5415], ["N", 0.0, 0.0, 0.5415], ["N", 0.1667, 0.3333, 0.5415], ["N", 0.3333, 0.6667, 0.5415], ["N", 0.3333, 0.1667, 0.5415], ["N", 0.5, 0.5, 0.5415], ["N", 0.6667, 0.8333, 0.5415], ["N", 0.5, 0.0, 0.5415], ["N", 0.6667, 0.3333, 0.5415], ["N", 0.8333, 0.6667, 0.5415], ["N", 0.8333, 0.1667, 0.5415], ["Ga", 0.0, 0.5, 0.4988], ["Ga", 0.1667, 0.8333, 0.4988], ["Ga", 0.0, 0.0, 0.4988], ["Ga", 0.1667, 0.3333, 0.4988], ["Ga", 0.3333, 0.6667, 0.4988], ["Ga", 0.3333, 0.1667, 0.4988], ["Ga", 0.5, 0.5, 0.4988], ["Ga", 0.6667, 0.8333, 0.4988], ["Ga", 0.5, 0.0, 0.4988], ["Ga", 0.6667, 0.3333, 0.4988], ["Ga", 0.8333, 0.6667, 0.4988], ["Ga", 0.8333, 0.1667, 0.4988], ["N", 0.1667, 0.6667, 0.4849], ["N", 0.3333, 1.0, 0.4849], ["N", 0.1667, 0.1667, 0.4849], ["N", 0.3333, 0.5, 0.4849], ["N", 0.5, 0.8333, 0.4849], ["N", 0.5, 0.3333, 0.4849], ["N", 0.6667, 0.6667, 0.4849], ["N", 0.8333, 1.0, 0.4849], ["N", 0.6667, 0.1667, 0.4849], ["N", 0.8333, 0.5, 0.4849], ["N", 0.0, 0.8333, 0.4849], ["N", 1.0, 0.3333, 0.4849], ["Ga", 0.1667, 0.6667, 0.4422], ["Ga", 0.3333, 1.0, 0.4422], ["Ga", 0.1667, 0.1667, 0.4422], ["Ga", 0.3333, 0.5, 0.4422], ["Ga", 0.5, 0.8333, 0.4422], ["Ga", 0.5, 0.3333, 0.4422], ["Ga", 0.6667, 0.6667, 0.4422], ["Ga", 0.8333, 1.0, 0.4422], ["Ga", 0.6667, 0.1667, 0.4422], ["Ga", 0.8333, 0.5, 0.4422], ["Ga", 0.0, 0.8333, 0.4422], ["Ga", 1.0, 0.3333, 0.4422], ["N", 0.0, 0.5, 0.4282], ["N", 0.1667, 0.8333, 0.4282], ["N", 0.0, 0.0, 0.4282], ["N", 0.1667, 0.3333, 0.4282], ["N", 0.3333, 0.6667, 0.4282], ["N", 0.3333, 0.1667, 0.4282], ["N", 0.5, 0.5, 0.4282], ["N", 0.6667, 0.8333, 0.4282], ["N", 0.5, 0.0, 0.4282], ["N", 0.6667, 0.3333, 0.4282], ["N", 0.8333, 0.6667, 0.4282], ["N", 0.8333, 0.1667, 0.4282], ["Ga", 0.0, 0.5, 0.3855], ["Ga", 0.1667, 0.8333, 0.3855], ["Ga", 0.0, 0.0, 0.3855], ["Ga", 0.1667, 0.3333, 0.3855], ["Ga", 0.3333, 0.6667, 0.3855], ["Ga", 0.3333, 0.1667, 0.3855], ["Ga", 0.5, 0.5, 0.3855], ["Ga", 0.6667, 0.8333, 0.3855], ["Ga", 0.5, 0.0, 0.3855], ["Ga", 0.6667, 0.3333, 0.3855], ["Ga", 0.8333, 0.6667, 0.3855], ["Ga", 0.8333, 0.1667, 0.3855], ["N", 0.1667, 0.6667, 0.3715], ["N", 0.3333, 1.0, 0.3715], ["N", 0.1667, 0.1667, 0.3715], ["N", 0.3333, 0.5, 0.3715], ["N", 0.5, 0.8333, 0.3715], ["N", 0.5, 0.3333, 0.3715], ["N", 0.6667, 0.6667, 0.3715], ["N", 0.8333, 1.0, 0.3715], ["N", 0.6667, 0.1667, 0.3715], ["N", 0.8333, 0.5, 0.3715], ["N", 0.0, 0.8333, 0.3715], ["N", 1.0, 0.3333, 0.3715], ["H", 0.3333, 1.0, 0.3493], ["H", 0.1667, 0.1667, 0.3493], ["H", 0.3333, 0.5, 0.3493], ["H", 0.5, 0.8333, 0.3493], ["H", 0.6667, 0.6667, 0.3493], ["H", 0.6667, 0.1667, 0.3493], ["H", 0.8333, 0.5, 0.3493], ["H", 0.0, 0.8333, 0.3493], ["H", 1.0, 0.3333, 0.3493], ["Ga", 0.0018, 0.5018, 0.0014], ["Ga", 0.1699, 0.8345, 0.0038], ["Ga", 0.0037, 0.0026, 0.997], ["Ga", 0.1636, 0.3316, 0.9994], ["Ga", 0.3336, 0.6683, 0.0004], ["Ga", 0.335, 0.1696, 0.0027], ["Ga", 0.5024, 0.5024, 0.0011], ["Ga", 0.6661, 0.8338, 0.0012], ["Ga", 0.4995, 0.9991, 0.9996], ["Ga", 0.6665, 0.3335, 0.0018], ["Ga", 0.8353, 0.6678, 0.0029], ["Ga", 0.8345, 0.1634, 0.0001], ["N", 0.1673, 0.6666, 0.0155], ["N", 0.336, 0.0015, 0.0152], ["N", 0.1677, 0.1696, 0.0142], ["N", 0.3326, 0.4983, 0.0131], ["N", 0.4995, 0.8344, 0.0149], ["N", 0.5016, 0.3368, 0.015], ["N", 0.6687, 0.6685, 0.0147], ["N", 0.8362, 0.9979, 0.0139], ["N", 0.6678, 0.1663, 0.0133], ["N", 0.8342, 0.4988, 0.0147], ["N", 0.0018, 0.836, 0.0139], ["N", 0.9979, 0.333, 0.0138], ["Ga", 0.1671, 0.6664, 0.0576], ["Ga", 0.3346, 0.0004, 0.0575], ["Ga", 0.1661, 0.167, 0.0567], ["Ga", 0.3328, 0.4994, 0.0564], ["Ga", 0.4998, 0.8336, 0.057], ["Ga", 0.5001, 0.3341, 0.0575], ["Ga", 0.6667, 0.6672, 0.0573], ["Ga", 0.8343, 0.9996, 0.0564], ["Ga", 0.6669, 0.166, 0.0566], ["Ga", 0.8337, 0.4995, 0.0574], ["Ga", 0.0003, 0.8349, 0.057], ["Ga", 0.9997, 0.3329, 0.0567], ["N", 0.0, 0.5, 0.0706], ["N", 0.1667, 0.8333, 0.0706], ["N", 0.0, 0.0, 0.0706], ["N", 0.1667, 0.3333, 0.0706], ["N", 0.3333, 0.6667, 0.0706], ["N", 0.3333, 0.1667, 0.0706], ["N", 0.5, 0.5, 0.0706], ["N", 0.6667, 0.8333, 0.0706], ["N", 0.5, 0.0, 0.0706], ["N", 0.6667, 0.3333, 0.0706], ["N", 0.8333, 0.6667, 0.0706], ["N", 0.8333, 0.1667, 0.0706], ["Ga", 0.0, 0.5, 0.1133], ["Ga", 0.1667, 0.8333, 0.1133], ["Ga", 0.0, 0.0, 0.1133], ["Ga", 0.1667, 0.3333, 0.1133], ["Ga", 0.3333, 0.6667, 0.1133], ["Ga", 0.3333, 0.1667, 0.1133], ["Ga", 0.5, 0.5, 0.1133], ["Ga", 0.6667, 0.8333, 0.1133], ["Ga", 0.5, 0.0, 0.1133], ["Ga", 0.6667, 0.3333, 0.1133], ["Ga", 0.8333, 0.6667, 0.1133], ["Ga", 0.8333, 0.1667, 0.1133], ["N", 0.1667, 0.6667, 0.1273], ["N", 0.3333, 1.0, 0.1273], ["N", 0.1667, 0.1667, 0.1273], ["N", 0.3333, 0.5, 0.1273], ["N", 0.5, 0.8333, 0.1273], ["N", 0.5, 0.3333, 0.1273], ["N", 0.6667, 0.6667, 0.1273], ["N", 0.8333, 1.0, 0.1273], ["N", 0.6667, 0.1667, 0.1273], ["N", 0.8333, 0.5, 0.1273], ["N", 0.0, 0.8333, 0.1273], ["N", 1.0, 0.3333, 0.1273], ["Ga", 0.1667, 0.6667, 0.17], ["Ga", 0.3333, 1.0, 0.17], ["Ga", 0.1667, 0.1667, 0.17], ["Ga", 0.3333, 0.5, 0.17], ["Ga", 0.5, 0.8333, 0.17], ["Ga", 0.5, 0.3333, 0.17], ["Ga", 0.6667, 0.6667, 0.17], ["Ga", 0.8333, 1.0, 0.17], ["Ga", 0.6667, 0.1667, 0.17], ["Ga", 0.8333, 0.5, 0.17], ["Ga", 0.0, 0.8333, 0.17], ["Ga", 1.0, 0.3333, 0.17], ["N", 0.0, 0.5, 0.184], ["N", 0.1667, 0.8333, 0.184], ["N", 0.0, 0.0, 0.184], ["N", 0.1667, 0.3333, 0.184], ["N", 0.3333, 0.6667, 0.184], ["N", 0.3333, 0.1667, 0.184], ["N", 0.5, 0.5, 0.184], ["N", 0.6667, 0.8333, 0.184], ["N", 0.5, 0.0, 0.184], ["N", 0.6667, 0.3333, 0.184], ["N", 0.8333, 0.6667, 0.184], ["N", 0.8333, 0.1667, 0.184], ["Ga", 0.0, 0.5, 0.2267], ["Ga", 0.1667, 0.8333, 0.2267], ["Ga", 0.0, 0.0, 0.2267], ["Ga", 0.1667, 0.3333, 0.2267], ["Ga", 0.3333, 0.6667, 0.2267], ["Ga", 0.3333, 0.1667, 0.2267], ["Ga", 0.5, 0.5, 0.2267], ["Ga", 0.6667, 0.8333, 0.2267], ["Ga", 0.5, 0.0, 0.2267], ["Ga", 0.6667, 0.3333, 0.2267], ["Ga", 0.8333, 0.6667, 0.2267], ["Ga", 0.8333, 0.1667, 0.2267], ["N", 0.1667, 0.6667, 0.2406], ["N", 0.3333, 1.0, 0.2406], ["N", 0.1667, 0.1667, 0.2406], ["N", 0.3333, 0.5, 0.2406], ["N", 0.5, 0.8333, 0.2406], ["N", 0.5, 0.3333, 0.2406], ["N", 0.6667, 0.6667, 0.2406], ["N", 0.8333, 1.0, 0.2406], ["N", 0.6667, 0.1667, 0.2406], ["N", 0.8333, 0.5, 0.2406], ["N", 0.0, 0.8333, 0.2406], ["N", 1.0, 0.3333, 0.2406], ["H", 0.3333, 1.0, 0.2629], ["H", 0.1667, 0.1667, 0.2629], ["H", 0.3333, 0.5, 0.2629], ["H", 0.5, 0.8333, 0.2629], ["H", 0.6667, 0.6667, 0.2629], ["H", 0.6667, 0.1667, 0.2629], ["H", 0.8333, 0.5, 0.2629], ["H", 0.0, 0.8333, 0.2629], ["H", 1.0, 0.3333, 0.2629], ["N", 0.3291, 0.6661, 0.959], ["Ti", 0.3301, 0.702, 0.8299], ["Al", 0.1237, 0.3416, 0.7008], ["Al", 0.3521, 0.5215, 0.6702], ["O", 0.9074, 0.7004, 0.7522], ["Al", 0.3047, 0.9783, 0.8336], ["Al", 0.2459, 0.3922, 0.766], ["O", 0.1939, 0.5398, 0.699], ["O", 0.6914, 0.78, 0.8345], ["Al", 0.8258, 0.6094, 0.7199], ["Al", 0.6471, 0.1742, 0.7866], ["Al", 0.1423, 0.4263, 0.8333], ["O", 0.9042, 0.0051, 0.7224], ["Al", 0.6076, 0.1432, 0.6663], ["N", 0.8973, 0.5596, 0.8102], ["Al", 0.3394, 0.3933, 0.8595], ["Al", 0.3371, 0.8359, 0.9425], ["O", 0.5152, 0.3434, 0.7059], ["O", 0.8302, 0.1268, 0.9598], ["O", 0.1667, 0.8578, 0.8564], ["O", 0.7617, 0.0335, 0.8506], ["O", 0.3232, 0.1873, 0.6513], ["O", 0.1354, 0.6221, 0.8403], ["N", 0.3724, 0.3189, 0.7631], ["O", 0.8918, 0.6933, 0.8595], ["O", 0.817, 0.8428, 0.8884], ["Al", 0.9807, 0.3405, 0.8899], ["Al", 0.6698, 0.6652, 0.6662], ["O", 0.242, 0.0741, 0.8145], ["O", 0.8249, 0.679, 0.6491], ["Al", 0.8024, 0.0011, 0.8874], ["Al", 0.7371, 0.8507, 0.7208], ["O", 0.1234, 0.3355, 0.9588], ["O", 0.6362, 0.3374, 0.9612], ["O", 0.0498, 0.9796, 0.6541], ["O", 0.0186, 0.0052, 0.8525], ["O", 0.4513, 0.6317, 0.9091], ["Al", 0.412, 0.9144, 0.7773], ["Al", 0.1793, 0.1474, 0.6754], ["O", 0.6605, 0.7854, 0.7537], ["O", 0.0357, 0.1741, 0.6795], ["O", 0.6329, 0.8273, 0.9608], ["O", 0.9537, 0.1006, 0.8051], ["O", 0.8062, 0.4458, 0.7003], ["O", 0.6687, 0.982, 0.909], ["N", 0.9779, 0.1654, 0.9006], ["Al", 0.4937, 0.6664, 0.9446], ["O", 0.5762, 0.9909, 0.7975], ["O", 0.185, 0.4352, 0.7966], ["O", 0.3537, 0.5546, 0.7475], ["N", 0.7972, 0.2019, 0.6593], ["O", 0.1582, 0.7956, 0.6509], ["Al", 0.104, 0.158, 0.873], ["O", 0.4695, 0.6902, 0.6957], ["N", 0.518, 0.1146, 0.7021], ["O", 0.5418, 0.2469, 0.909], ["O", 0.0105, 0.7407, 0.9123], ["Al", 0.8825, 0.173, 0.8269], ["Al", 0.8673, 0.8381, 0.8473], ["O", 0.4728, 0.6883, 0.8042], ["N", 0.4495, 0.8318, 0.8536], ["O", 0.5962, 0.2895, 0.6515], ["O", 0.7951, 0.2482, 0.8078], ["O", 0.64, 0.5694, 0.7928], ["O", 0.0308, 0.5391, 0.9601], ["N", 0.9648, 0.3407, 0.8497], ["Al", 0.6116, 0.8972, 0.8313], ["O", 0.9415, 0.2989, 0.7064], ["N", 0.5016, 0.0034, 0.9569], ["O", 0.4291, 0.1286, 0.8549], ["O", 0.9911, 0.7274, 0.6992], ["Al", 0.5618, 0.6048, 0.8236], ["Al", 0.4938, 0.7011, 0.7657], ["Al", 0.3362, 0.6751, 0.7211], ["Al", 0.028, 0.6999, 0.8352], ["O", 0.541, 0.5393, 0.9599], ["O", 0.7383, 0.7003, 0.7024], ["Al", 0.1896, 0.6678, 0.6721], ["Ti", 0.0021, 0.797, 0.6654], ["Al", 0.6635, 0.9925, 0.9451], ["O", 0.3477, 0.1532, 0.9626], ["O", 0.6885, 0.9519, 0.696], ["N", 0.5113, 0.5122, 0.653], ["N", 0.5014, 0.4388, 0.8431], ["Al", 0.1627, 0.5042, 0.9441], ["O", 0.1252, 0.0528, 0.7698], ["O", 0.6514, 0.8024, 0.6501], ["O", 0.6844, 0.2078, 0.7497], ["O", 0.409, 0.7955, 0.7525], ["O", 0.2889, 0.8018, 0.7021], ["N", 0.2247, 0.0891, 0.7117], ["O", 0.7032, 0.3549, 0.8546], ["Al", 0.9963, 0.1597, 0.9413], ["O", 0.8514, 0.362, 0.9067], ["O", 0.725, 0.5324, 0.9096], ["Al", 0.3174, 0.1394, 0.7789], ["Al", 0.8515, 0.3978, 0.8301], ["O", 0.1703, 0.8334, 0.961], ["Al", 0.3494, 0.293, 0.7224], ["O", 0.1335, 0.2735, 0.7379], ["Al", 0.1814, 0.8406, 0.8936], ["O", 0.1954, 0.422, 0.6481], ["O", 0.2859, 0.2465, 0.8868], ["Al", 0.5384, 0.298, 0.8353], ["N", 0.3095, 0.5434, 0.8549], ["Al", 0.3182, 0.6328, 0.8892], ["Al", 0.0753, 0.085, 0.7361], ["O", 0.8398, 0.6388, 0.962], ["Al", 0.5579, 0.4015, 0.775], ["O", 0.0148, 0.5247, 0.6562], ["Al", 0.5369, 0.8404, 0.6713], ["O", 0.6857, 0.4559, 0.7468], ["Ti", 0.6551, 0.3029, 0.722], ["N", 0.0401, 0.0312, 0.9569], ["N", 0.2772, 0.0049, 0.9133], ["O", 0.3469, 0.6911, 0.6518], ["Al", 0.8972, 0.3797, 0.6783], ["O", 0.3645, 0.0232, 0.7573], ["Ti", 0.8437, 0.6626, 0.788], ["Al", 0.8471, 0.7029, 0.8951], ["N", 0.298, 0.3552, 0.6911], ["Al", 0.0587, 0.026, 0.8072], ["Al", 0.3782, 0.1545, 0.8896], ["Al", 0.674, 0.5049, 0.9465], ["Al", 0.0058, 0.6764, 0.9473], ["Al", 0.5007, 0.1693, 0.9445], ["O", 0.5177, 0.9737, 0.6509], ["O", 0.2998, 0.8561, 0.8073], ["Ti", 0.3416, 0.9957, 0.7148], ["Al", 0.7119, 0.3691, 0.893], ["N", 0.5333, 0.2467, 0.797], ["O", 0.1463, 0.4809, 0.9064], ["O", 0.2739, 0.7583, 0.9076], ["Al", 0.4669, 0.3396, 0.6685], ["Al", 0.1898, 0.0188, 0.9452], ["O", 0.9526, 0.8308, 0.8117], ["O", 0.169, 0.2817, 0.845], ["Al", 0.8617, 0.1148, 0.6924]]}, "structure_after_r2scan": {"lattice_angstrom": [[9.567, 5.524, 0.0], [-9.567, 5.524, 0.0], [0.0, 0.0, 45.833]], "sites_fractional": [["Ga", 0.0028, 0.4998, 0.6146], ["Ga", 0.1686, 0.8302, 0.6103], ["Ga", 0.0043, 0.0016, 0.6139], ["Ga", 0.1698, 0.3436, 0.6125], ["Ga", 0.3325, 0.6626, 0.6114], ["Ga", 0.3311, 0.1693, 0.6114], ["Ga", 0.5008, 0.5033, 0.6115], ["Ga", 0.6669, 0.8324, 0.6101], ["Ga", 0.499, 0.9926, 0.6105], ["Ga", 0.6563, 0.3284, 0.6121], ["Ga", 0.8311, 0.6647, 0.6084], ["Ga", 0.8283, 0.1743, 0.6182], ["N", 0.1653, 0.6628, 0.5977], ["N", 0.3333, 0.0005, 0.5989], ["N", 0.1636, 0.1698, 0.5987], ["N", 0.3386, 0.5039, 0.5959], ["N", 0.4994, 0.8297, 0.5966], ["N", 0.4965, 0.3344, 0.5969], ["N", 0.6681, 0.6678, 0.5961], ["N", 0.8365, 0.0063, 0.6015], ["N", 0.6632, 0.1649, 0.5984], ["N", 0.8312, 0.4949, 0.5997], ["N", 0.002, 0.8342, 0.5979], ["N", 0.9943, 0.3317, 0.5996], ["Ga", 0.1662, 0.665, 0.5555], ["Ga", 0.3339, 0.0007, 0.5556], ["Ga", 0.1659, 0.1678, 0.5561], ["Ga", 0.3342, 0.5005, 0.5548], ["Ga", 0.4995, 0.8323, 0.5549], ["Ga", 0.4998, 0.334, 0.5552], ["Ga", 0.6657, 0.6663, 0.5545], ["Ga", 0.8348, 0.0028, 0.5572], ["Ga", 0.6674, 0.1667, 0.5561], ["Ga", 0.8334, 0.4981, 0.5561], ["Ga", 0.0005, 0.8344, 0.5553], ["Ga", 0.9984, 0.3325, 0.5569], ["N", 0.0, 0.5, 0.5415], ["N", 0.1667, 0.8333, 0.5415], ["N", 0.0, 0.0, 0.5415], ["N", 0.1667, 0.3333, 0.5415], ["N", 0.3333, 0.6667, 0.5415], ["N", 0.3333, 0.1667, 0.5415], ["N", 0.5, 0.5, 0.5415], ["N", 0.6667, 0.8333, 0.5415], ["N", 0.5, 0.0, 0.5415], ["N", 0.6667, 0.3333, 0.5415], ["N", 0.8333, 0.6667, 0.5415], ["N", 0.8333, 0.1667, 0.5415], ["Ga", 0.0, 0.5, 0.4988], ["Ga", 0.1667, 0.8333, 0.4988], ["Ga", 0.0, 0.0, 0.4988], ["Ga", 0.1667, 0.3333, 0.4988], ["Ga", 0.3333, 0.6667, 0.4988], ["Ga", 0.3333, 0.1667, 0.4988], ["Ga", 0.5, 0.5, 0.4988], ["Ga", 0.6667, 0.8333, 0.4988], ["Ga", 0.5, 0.0, 0.4988], ["Ga", 0.6667, 0.3333, 0.4988], ["Ga", 0.8333, 0.6667, 0.4988], ["Ga", 0.8333, 0.1667, 0.4988], ["N", 0.1667, 0.6667, 0.4849], ["N", 0.3333, 1.0, 0.4849], ["N", 0.1667, 0.1667, 0.4849], ["N", 0.3333, 0.5, 0.4849], ["N", 0.5, 0.8333, 0.4849], ["N", 0.5, 0.3333, 0.4849], ["N", 0.6667, 0.6667, 0.4849], ["N", 0.8333, 1.0, 0.4849], ["N", 0.6667, 0.1667, 0.4849], ["N", 0.8333, 0.5, 0.4849], ["N", 0.0, 0.8333, 0.4849], ["N", 1.0, 0.3333, 0.4849], ["Ga", 0.1667, 0.6667, 0.4422], ["Ga", 0.3333, 1.0, 0.4422], ["Ga", 0.1667, 0.1667, 0.4422], ["Ga", 0.3333, 0.5, 0.4422], ["Ga", 0.5, 0.8333, 0.4422], ["Ga", 0.5, 0.3333, 0.4422], ["Ga", 0.6667, 0.6667, 0.4422], ["Ga", 0.8333, 1.0, 0.4422], ["Ga", 0.6667, 0.1667, 0.4422], ["Ga", 0.8333, 0.5, 0.4422], ["Ga", 0.0, 0.8333, 0.4422], ["Ga", 1.0, 0.3333, 0.4422], ["N", 0.0, 0.5, 0.4282], ["N", 0.1667, 0.8333, 0.4282], ["N", 0.0, 0.0, 0.4282], ["N", 0.1667, 0.3333, 0.4282], ["N", 0.3333, 0.6667, 0.4282], ["N", 0.3333, 0.1667, 0.4282], ["N", 0.5, 0.5, 0.4282], ["N", 0.6667, 0.8333, 0.4282], ["N", 0.5, 0.0, 0.4282], ["N", 0.6667, 0.3333, 0.4282], ["N", 0.8333, 0.6667, 0.4282], ["N", 0.8333, 0.1667, 0.4282], ["Ga", 0.0, 0.5, 0.3855], ["Ga", 0.1667, 0.8333, 0.3855], ["Ga", 0.0, 0.0, 0.3855], ["Ga", 0.1667, 0.3333, 0.3855], ["Ga", 0.3333, 0.6667, 0.3855], ["Ga", 0.3333, 0.1667, 0.3855], ["Ga", 0.5, 0.5, 0.3855], ["Ga", 0.6667, 0.8333, 0.3855], ["Ga", 0.5, 0.0, 0.3855], ["Ga", 0.6667, 0.3333, 0.3855], ["Ga", 0.8333, 0.6667, 0.3855], ["Ga", 0.8333, 0.1667, 0.3855], ["N", 0.1667, 0.6667, 0.3715], ["N", 0.3333, 1.0, 0.3715], ["N", 0.1667, 0.1667, 0.3715], ["N", 0.3333, 0.5, 0.3715], ["N", 0.5, 0.8333, 0.3715], ["N", 0.5, 0.3333, 0.3715], ["N", 0.6667, 0.6667, 0.3715], ["N", 0.8333, 1.0, 0.3715], ["N", 0.6667, 0.1667, 0.3715], ["N", 0.8333, 0.5, 0.3715], ["N", 0.0, 0.8333, 0.3715], ["N", 1.0, 0.3333, 0.3715], ["H", 0.3333, 1.0, 0.3493], ["H", 0.1667, 0.1667, 0.3493], ["H", 0.3333, 0.5, 0.3493], ["H", 0.5, 0.8333, 0.3493], ["H", 0.6667, 0.6667, 0.3493], ["H", 0.6667, 0.1667, 0.3493], ["H", 0.8333, 0.5, 0.3493], ["H", 0.0, 0.8333, 0.3493], ["H", 1.0, 0.3333, 0.3493], ["Ga", 0.0018, 0.501, 0.001], ["Ga", 0.1698, 0.8336, 0.0029], ["Ga", 0.0033, 0.0023, 0.9964], ["Ga", 0.1638, 0.3306, 0.999], ["Ga", 0.3335, 0.667, 0.9993], ["Ga", 0.3342, 0.1685, 0.002], ["Ga", 0.5021, 0.5019, 0.0004], ["Ga", 0.6666, 0.8341, 0.0009], ["Ga", 0.4992, 0.9986, 0.9989], ["Ga", 0.6663, 0.3331, 0.0013], ["Ga", 0.8349, 0.6672, 0.0021], ["Ga", 0.8348, 0.1637, 0.9996], ["N", 0.1681, 0.6664, 0.0152], ["N", 0.3355, 0.0007, 0.0149], ["N", 0.1678, 0.1689, 0.0142], ["N", 0.333, 0.4981, 0.013], ["N", 0.499, 0.8337, 0.0146], ["N", 0.501, 0.3363, 0.0147], ["N", 0.6687, 0.668, 0.0143], ["N", 0.8362, 0.9981, 0.0138], ["N", 0.6677, 0.1661, 0.0131], ["N", 0.8339, 0.4984, 0.0145], ["N", 0.0018, 0.8349, 0.0136], ["N", 0.998, 0.3326, 0.0138], ["Ga", 0.1674, 0.6666, 0.0572], ["Ga", 0.3344, 0.0002, 0.0572], ["Ga", 0.1662, 0.167, 0.0564], ["Ga", 0.3328, 0.4994, 0.0561], ["Ga", 0.4995, 0.8335, 0.0566], ["Ga", 0.4998, 0.334, 0.0571], ["Ga", 0.6667, 0.6672, 0.057], ["Ga", 0.8344, 0.9997, 0.0562], ["Ga", 0.6669, 0.166, 0.0563], ["Ga", 0.8336, 0.4995, 0.0571], ["Ga", 0.0003, 0.8348, 0.0566], ["Ga", 0.9996, 0.3329, 0.0565], ["N", 0.0, 0.5, 0.0706], ["N", 0.1667, 0.8333, 0.0706], ["N", 0.0, 0.0, 0.0706], ["N", 0.1667, 0.3333, 0.0706], ["N", 0.3333, 0.6667, 0.0706], ["N", 0.3333, 0.1667, 0.0706], ["N", 0.5, 0.5, 0.0706], ["N", 0.6667, 0.8333, 0.0706], ["N", 0.5, 0.0, 0.0706], ["N", 0.6667, 0.3333, 0.0706], ["N", 0.8333, 0.6667, 0.0706], ["N", 0.8333, 0.1667, 0.0706], ["Ga", 0.0, 0.5, 0.1133], ["Ga", 0.1667, 0.8333, 0.1133], ["Ga", 0.0, 0.0, 0.1133], ["Ga", 0.1667, 0.3333, 0.1133], ["Ga", 0.3333, 0.6667, 0.1133], ["Ga", 0.3333, 0.1667, 0.1133], ["Ga", 0.5, 0.5, 0.1133], ["Ga", 0.6667, 0.8333, 0.1133], ["Ga", 0.5, 0.0, 0.1133], ["Ga", 0.6667, 0.3333, 0.1133], ["Ga", 0.8333, 0.6667, 0.1133], ["Ga", 0.8333, 0.1667, 0.1133], ["N", 0.1667, 0.6667, 0.1273], ["N", 0.3333, 1.0, 0.1273], ["N", 0.1667, 0.1667, 0.1273], ["N", 0.3333, 0.5, 0.1273], ["N", 0.5, 0.8333, 0.1273], ["N", 0.5, 0.3333, 0.1273], ["N", 0.6667, 0.6667, 0.1273], ["N", 0.8333, 1.0, 0.1273], ["N", 0.6667, 0.1667, 0.1273], ["N", 0.8333, 0.5, 0.1273], ["N", 0.0, 0.8333, 0.1273], ["N", 1.0, 0.3333, 0.1273], ["Ga", 0.1667, 0.6667, 0.17], ["Ga", 0.3333, 1.0, 0.17], ["Ga", 0.1667, 0.1667, 0.17], ["Ga", 0.3333, 0.5, 0.17], ["Ga", 0.5, 0.8333, 0.17], ["Ga", 0.5, 0.3333, 0.17], ["Ga", 0.6667, 0.6667, 0.17], ["Ga", 0.8333, 1.0, 0.17], ["Ga", 0.6667, 0.1667, 0.17], ["Ga", 0.8333, 0.5, 0.17], ["Ga", 0.0, 0.8333, 0.17], ["Ga", 1.0, 0.3333, 0.17], ["N", 0.0, 0.5, 0.184], ["N", 0.1667, 0.8333, 0.184], ["N", 0.0, 0.0, 0.184], ["N", 0.1667, 0.3333, 0.184], ["N", 0.3333, 0.6667, 0.184], ["N", 0.3333, 0.1667, 0.184], ["N", 0.5, 0.5, 0.184], ["N", 0.6667, 0.8333, 0.184], ["N", 0.5, 0.0, 0.184], ["N", 0.6667, 0.3333, 0.184], ["N", 0.8333, 0.6667, 0.184], ["N", 0.8333, 0.1667, 0.184], ["Ga", 0.0, 0.5, 0.2267], ["Ga", 0.1667, 0.8333, 0.2267], ["Ga", 0.0, 0.0, 0.2267], ["Ga", 0.1667, 0.3333, 0.2267], ["Ga", 0.3333, 0.6667, 0.2267], ["Ga", 0.3333, 0.1667, 0.2267], ["Ga", 0.5, 0.5, 0.2267], ["Ga", 0.6667, 0.8333, 0.2267], ["Ga", 0.5, 0.0, 0.2267], ["Ga", 0.6667, 0.3333, 0.2267], ["Ga", 0.8333, 0.6667, 0.2267], ["Ga", 0.8333, 0.1667, 0.2267], ["N", 0.1667, 0.6667, 0.2406], ["N", 0.3333, 1.0, 0.2406], ["N", 0.1667, 0.1667, 0.2406], ["N", 0.3333, 0.5, 0.2406], ["N", 0.5, 0.8333, 0.2406], ["N", 0.5, 0.3333, 0.2406], ["N", 0.6667, 0.6667, 0.2406], ["N", 0.8333, 1.0, 0.2406], ["N", 0.6667, 0.1667, 0.2406], ["N", 0.8333, 0.5, 0.2406], ["N", 0.0, 0.8333, 0.2406], ["N", 1.0, 0.3333, 0.2406], ["H", 0.3333, 1.0, 0.2629], ["H", 0.1667, 0.1667, 0.2629], ["H", 0.3333, 0.5, 0.2629], ["H", 0.5, 0.8333, 0.2629], ["H", 0.6667, 0.6667, 0.2629], ["H", 0.6667, 0.1667, 0.2629], ["H", 0.8333, 0.5, 0.2629], ["H", 0.0, 0.8333, 0.2629], ["H", 1.0, 0.3333, 0.2629], ["N", 0.3302, 0.6625, 0.9577], ["Ti", 0.3282, 0.699, 0.8281], ["Al", 0.1209, 0.3435, 0.7022], ["Al", 0.3503, 0.5221, 0.6705], ["O", 0.9056, 0.6994, 0.7523], ["Al", 0.3014, 0.9791, 0.8333], ["Al", 0.2455, 0.3951, 0.7669], ["O", 0.1915, 0.5413, 0.6989], ["O", 0.6942, 0.7807, 0.8336], ["Al", 0.8222, 0.6072, 0.7204], ["Al", 0.6458, 0.1758, 0.7867], ["Al", 0.1358, 0.4375, 0.8348], ["O", 0.9058, 0.0082, 0.7218], ["Al", 0.606, 0.1439, 0.6663], ["N", 0.8875, 0.5557, 0.8091], ["Al", 0.3332, 0.4013, 0.8605], ["Al", 0.3393, 0.8328, 0.9417], ["O", 0.5118, 0.3426, 0.7055], ["O", 0.8301, 0.1266, 0.9594], ["O", 0.1658, 0.8491, 0.8553], ["O", 0.7615, 0.0329, 0.8502], ["O", 0.3205, 0.1927, 0.6509], ["O", 0.1307, 0.6159, 0.8339], ["N", 0.3709, 0.3203, 0.7628], ["O", 0.8918, 0.6905, 0.8588], ["O", 0.8176, 0.8392, 0.8879], ["Al", 0.9647, 0.3308, 0.8906], ["Al", 0.6686, 0.6669, 0.6663], ["O", 0.24, 0.0757, 0.8145], ["O", 0.8253, 0.6842, 0.649], ["Al", 0.7986, 0.9958, 0.887], ["Al", 0.7394, 0.8548, 0.7207], ["O", 0.1253, 0.3324, 0.9591], ["O", 0.6341, 0.336, 0.961], ["O", 0.0498, 0.9831, 0.6537], ["O", 0.0195, 0.0076, 0.852], ["O", 0.4833, 0.6589, 0.9075], ["Al", 0.4133, 0.9181, 0.7769], ["Al", 0.1775, 0.1521, 0.6755], ["O", 0.6613, 0.7878, 0.7533], ["O", 0.034, 0.1792, 0.6789], ["O", 0.6351, 0.8289, 0.9608], ["O", 0.9512, 0.1008, 0.8049], ["O", 0.802, 0.4458, 0.6998], ["O", 0.662, 0.9732, 0.9084], ["N", 0.9686, 0.1567, 0.9003], ["Al", 0.4988, 0.669, 0.9439], ["O", 0.578, 0.9916, 0.7968], ["O", 0.1915, 0.4433, 0.7982], ["O", 0.3515, 0.557, 0.7477], ["N", 0.7962, 0.2047, 0.6591], ["O", 0.1518, 0.7952, 0.6509], ["Al", 0.0996, 0.1605, 0.8731], ["O", 0.4662, 0.6904, 0.6956], ["N", 0.5133, 0.1134, 0.7017], ["O", 0.5311, 0.247, 0.9089], ["O", 0.011, 0.7305, 0.9113], ["Al", 0.8827, 0.176, 0.8269], ["Al", 0.8694, 0.8378, 0.8472], ["O", 0.4758, 0.6937, 0.8038], ["N", 0.4563, 0.8343, 0.8526], ["O", 0.5923, 0.2877, 0.6509], ["O", 0.7946, 0.2488, 0.8073], ["O", 0.6359, 0.5703, 0.7921], ["O", 0.0311, 0.5373, 0.9604], ["N", 0.9558, 0.3423, 0.8502], ["Al", 0.6152, 0.9001, 0.8296], ["O", 0.9386, 0.3004, 0.7067], ["N", 0.5015, 0.0026, 0.9562], ["O", 0.4217, 0.1287, 0.8549], ["O", 0.9895, 0.7236, 0.6997], ["Al", 0.5612, 0.6054, 0.8232], ["Al", 0.4944, 0.7039, 0.7651], ["Al", 0.3331, 0.6766, 0.7211], ["Al", 0.0247, 0.6973, 0.8332], ["O", 0.5409, 0.5386, 0.9592], ["O", 0.7396, 0.7039, 0.7022], ["Al", 0.1875, 0.6697, 0.6722], ["Ti", 0.9994, 0.8, 0.6666], ["Al", 0.6647, 0.9931, 0.9444], ["O", 0.345, 0.1485, 0.962], ["O", 0.6885, 0.953, 0.6956], ["N", 0.5109, 0.5129, 0.6529], ["N", 0.4913, 0.4389, 0.8426], ["Al", 0.16, 0.4987, 0.9428], ["O", 0.1233, 0.0525, 0.7699], ["O", 0.648, 0.802, 0.6498], ["O", 0.6787, 0.2069, 0.7496], ["O", 0.4103, 0.7994, 0.752], ["O", 0.2874, 0.8042, 0.7017], ["N", 0.2224, 0.0908, 0.7114], ["O", 0.6938, 0.3544, 0.854], ["Al", 0.9964, 0.1594, 0.9405], ["O", 0.8249, 0.336, 0.9071], ["O", 0.7228, 0.5292, 0.9088], ["Al", 0.3163, 0.1411, 0.7789], ["Al", 0.8421, 0.3957, 0.83], ["O", 0.1703, 0.8301, 0.9603], ["Al", 0.3477, 0.2944, 0.7223], ["O", 0.1309, 0.2752, 0.7388], ["Al", 0.1825, 0.8351, 0.8926], ["O", 0.2001, 0.4293, 0.6469], ["O", 0.2802, 0.2496, 0.8873], ["Al", 0.5288, 0.2984, 0.835], ["N", 0.3112, 0.5575, 0.8559], ["Al", 0.3942, 0.7045, 0.883], ["Al", 0.0748, 0.087, 0.7365], ["O", 0.8393, 0.6363, 0.9614], ["Al", 0.556, 0.4025, 0.7748], ["O", 0.014, 0.525, 0.6559], ["Al", 0.5347, 0.8411, 0.6715], ["O", 0.6823, 0.4574, 0.7461], ["Ti", 0.6509, 0.3019, 0.722], ["N", 0.0378, 0.0287, 0.9564], ["N", 0.2671, 0.0013, 0.9118], ["O", 0.3456, 0.6957, 0.6517], ["Al", 0.8961, 0.3817, 0.6785], ["O", 0.3631, 0.0253, 0.7571], ["Ti", 0.8394, 0.664, 0.7881], ["Al", 0.8474, 0.6986, 0.8943], ["N", 0.2943, 0.3566, 0.6912], ["Al", 0.0575, 0.0272, 0.8073], ["Al", 0.3688, 0.1548, 0.8893], ["Al", 0.6731, 0.5024, 0.9457], ["Al", 0.0052, 0.6721, 0.9467], ["Al", 0.4994, 0.1686, 0.9439], ["O", 0.5188, 0.9751, 0.6507], ["O", 0.3041, 0.8614, 0.8071], ["Ti", 0.3384, 0.996, 0.7152], ["Al", 0.7002, 0.3622, 0.8922], ["N", 0.53, 0.2471, 0.7969], ["O", 0.1173, 0.4604, 0.9076], ["O", 0.2911, 0.7676, 0.9058], ["Al", 0.4662, 0.34, 0.6684], ["Al", 0.1864, 0.0152, 0.9443], ["O", 0.9574, 0.8303, 0.8119], ["O", 0.1621, 0.291, 0.8465], ["Al", 0.8605, 0.1176, 0.6922]]}, "definitions": "The barrier for holes is the channel's valence edge less the insulator's, and that for electrons is the insulator's conduction edge less the channel's. By our own rule, the glass's valence edge passes over one filled level for every 20 anions, which in oxides usually puts it 0.2 to 0.7 eV under the highest, and with nitrogen can put it further. Its conduction edge passes over up to as many empty levels that are spread over fewer than ten atoms.", "run_times": ["r²SCAN and HSE06 on the channel's crystal (4 atoms): 11 s on 16 vCPUs (Intel Xeon).", "melt, quench and vibrations of the glass with PET-MAD, 6 runs (123 atoms): 1,137 to 3,068 s each on 4 vCPUs (AMD EPYC, Intel Xeon).", "r²SCAN relaxation of the glass in the DFT code, 6 runs (123 atoms): 226 to 616 s each on 16 vCPUs (Intel Xeon).", "levels of the glass in the DFT code, once with HSE06 and twice with dielectric-dependent PBE0, 6 runs (123 atoms): 211 to 908 s each on 16 vCPUs (Intel Xeon).", "melt and quench of the insulator on the channel with PET-MAD, 10 runs (306 atoms): 1,052 to 1,676 s each on 16 vCPUs (AMD EPYC, Intel Xeon).", "r²SCAN relaxation of the stack in the DFT code, 10 runs (396 atoms): 310 to 916 s each on 16 vCPUs (AMD EPYC, Intel Xeon)."]}